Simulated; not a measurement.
{"reaction": "CuCl(thf) → CuCl + THF", "what": "Loss of thf from chloro(tetrahydrofuran)copper as a neutral molecule, in the gas", "ligands": {"thf": "tetrahydrofuran"}, "about": "Each species is calculated as one uncharged molecule in vacuum, in its lowest form found, whatever its form in a real solid, liquid or vapour. Molecules are chosen to fill series, and some have never been made.", "series": ["Loss of thf from MCl(thf) as a neutral molecule, in the gas", "Loss of L from CuClL as a neutral molecule, in the gas", "Loss of thf from Cu(thf)Z as a neutral molecule, in the gas"], "method": {"program": "The DFT code, in Gaussian basis sets, with all electrons and scalar relativity (X2C).", "structures": "Shapes, conformers and spins were searched with the learned potential OrbMol-v2. The lowest few of each spin were then relaxed in PBE0-D3(BJ), which also gave the harmonic vibrations. That used x2c-TZVPPall on C and H, and the energies' basis on other atoms.", "energies": "Single points on those structures, each with a search for lower electronic states, in x2c-TZVPPall (quadruple zeta from K on) with added diffuse functions, and with no counterpoise correction. Open shells are unrestricted, and so is a singlet where that lowers it. Each species has the spin that is lowest in ωB97M-V, which is the main method. ωB97M(2) is a double hybrid. Its second-order term can fail badly for a partly filled d shell, above all in the first row.", "CCSD(T)": "On restricted Hartree–Fock orbitals, in x2c-TZVPPall, plus MP2's change on going to x2c-QZVPPall with added diffuse functions. Hf to Hg instead have cc-pwCVTZ-PP and cc-pwCVQZ-PP, with core potentials. The valence is correlated, with any shells just under it, and the rest is frozen. It isn't extrapolated to a complete basis.", "thermal_terms": "An ideal gas at 1 bar, of rigid rotors with PBE0-D3(BJ)'s unscaled harmonic vibrations. The entropy of modes under about 100 cm⁻¹ is damped by Grimme's formula. Only one conformer counts, so entropies and free energies of floppy molecules are rough. All the methods share these terms, and the spin–orbit shift.", "charges_and_bond_orders": "Intrinsic charges and spin populations come from the DFT code's own form of intrinsic atomic orbitals, and bond orders are Wiberg–Mayer indices in similar orbitals.", "spin_orbit_coupling": "Only degenerate radicals' first-order lowering is counted, from their PBE0 orbitals, or for a free atom from the DFT code's built-in PBE atom."}, "check_against_measurements": "On 25 measured binding enthalpies of neutral ligands (mostly CO on transition metals, and amines and ethers on group 13), ωB97M-V is off by a mean of 13 kJ/mol (12%), and misses the marks that were set beforehand. Its changes between like molecules are 52% off, and 23 of the 27 clear ones have the right sign. The other methods' mean errors are PBE0-D3(BJ) 14% (a miss), r²SCAN-D4 17% (a miss), ωB97M(2) 27% (a miss), CCSD(T) 9.9% on 18. CCSD(T)'s leaves out 2 cases with a free Cu atom or opposed spins, withheld by a rule made after this check showed that such values can be far off.", "check_of_the_search": "Of 139 random reactions that were searched again, with 2.5 times the effort and other random starts, 0 of 263 species and 2 of 32 saddles came out over 4 kJ/mol lower. The largest fall in a barrier was 41 kJ/mol (13%). The reaction enthalpies moved by a mean of 0.1 kJ/mol (0.04%). That leaves out 1 whose repeat hadn't ended.", "doubts": ["Some of these results are doubtful; see the notes after them."], "products_less_reactants": {"enthalpy_at_298_K_kJ_per_mol": {"ωB97M-V": 130.9, "PBE0-D3(BJ)": 131.6, "r²SCAN-D4": 151.5, "ωB97M(2)": 154.4, "CCSD(T)": 160.4}, "agreement": "The 5 values agree on its sign. They span 29 kJ/mol, or 22% of ωB97M-V's.", "its_parts_kJ_per_mol": {"ωB97M-V electronic energy": 137.8, "spin–orbit shift": 0.0, "PBE0-D3(BJ) zero-point energy": -6.6, "heating to 298 K": -0.3}, "PBE0-D3(BJ)_entropy_at_298_K_J_per_mol_K": 139, "ωB97M-V_Gibbs_energy_at_1_bar_kJ_per_mol": {"298 K": 89, "500 K": 59, "700 K": 30}, "D3(BJ)_dispersion's_part_of_PBE0's_value_kJ_per_mol": 8.6}, "the_broken_bond_in_PBE0-D3(BJ)": {"ligand": "thf", "distances_Å": {"Cu–O": 1.907}, "bond_order": 0.23, "relaxed_force_constant_N_per_m": 150, "ligand's_intrinsic_charge_e": 0.12, "ligand's_Bader_charge_e": 0.09, "electronic_energy_to_part_the_unrelaxed_fragments_kJ_per_mol": 142, "their_relaxation_afterwards_kJ_per_mol": {"the rest": 0, "the ligand": -3}}, "ceilings_on_the_rate": {"method": "A rough ceiling, as no path was searched: the equilibrium constant, times the rate at which the two products would rejoin if every collision of hard spheres 5 Å across did so, and at most kT/h. A barrier to rejoining, a change of spin or the need to line up makes the real rate lower, perhaps by powers of ten. It's the forward rate alone, in the high-pressure limit, so a small molecule at a reactor's pressure can be far slower, and a surface far faster. The rates aren't checked against measurements, and an error of 10 kJ/mol changes one 8-fold at 300 °C. The methods share their entropies, whose error can be tenfold too, and isn't in the spread.", "200 °C": {"log10_of_the_rate_per_s": {"ωB97M-V": 2.8, "PBE0-D3(BJ)": 2.7, "r²SCAN-D4": 0.5, "ωB97M(2)": 0.2, "CCSD(T)": -0.5}, "spread_across_methods_in_powers_of_ten": 3.2, "in_ωB97M-V": {"set_by": "the products' parting", "ΔH_kJ_per_mol": 129, "log10_of_the_prefactor_of_exp(−ΔH/RT)_per_s": 17.0}}, "300 °C": {"log10_of_the_rate_per_s": {"ωB97M-V": 5.3, "PBE0-D3(BJ)": 5.2, "r²SCAN-D4": 3.4, "ωB97M(2)": 3.2, "CCSD(T)": 2.6}, "spread_across_methods_in_powers_of_ten": 2.7, "in_ωB97M-V": {"set_by": "the products' parting", "ΔH_kJ_per_mol": 128, "log10_of_the_prefactor_of_exp(−ΔH/RT)_per_s": 17.0}}, "400 °C": {"log10_of_the_rate_per_s": {"ωB97M-V": 7.1, "PBE0-D3(BJ)": 7.0, "r²SCAN-D4": 5.5, "ωB97M(2)": 5.3, "CCSD(T)": 4.8}, "spread_across_methods_in_powers_of_ten": 2.3, "in_ωB97M-V": {"set_by": "the products' parting", "ΔH_kJ_per_mol": 127, "log10_of_the_prefactor_of_exp(−ΔH/RT)_per_s": 16.9}}}, "species": [{"species": "CuCl(thf)", "name": "chloro(tetrahydrofuran)copper", "formula": "C4H8ClCuO", "spin": "singlet", "starts_relaxed": {"by the learned potential": 40, "by DFT, until clearly higher": 2}, "in_PBE0-D3(BJ)": {"bonds_to_the_centre": [{"ligand": "Cl", "count": 1, "distances_Å": {"Cu–Cl": 2.053}, "bond_order": 0.58, "relaxed_force_constant_N_per_m": 232, "ligand's_intrinsic_charge_e": -0.66}, {"ligand": "thf", "count": 1, "distances_Å": {"Cu–O": 1.907}, "bond_order": 0.23, "relaxed_force_constant_N_per_m": 150, "ligand's_intrinsic_charge_e": 0.12}], "angles_degrees": {"Cl–Cu–O": [180]}, "centre's_charge_e": {"intrinsic": 0.54, "Bader": 0.55}, "dipole_moment_D": 9.43, "highest_filled_level_eV": -6.47, "orbital_gap_eV": 5.71, "zero_point_energy_kJ_per_mol": 316.4, "entropy_at_298_K_J_per_mol_K": 395, "strongest_harmonic_infrared_bands_[cm⁻¹,km/mol]": [[432, 28], [949, 90], [1093, 62], [3052, 45], [3160, 23]], "atoms_Å": "Cu 0.000 0.000 0.000; Cl 0.474 -0.302 1.975; C -1.202 1.344 -3.766; C -0.443 0.063 -4.168; C 0.262 -0.378 -2.890; O -0.447 0.285 -1.832; C -0.783 1.589 -2.327; H -0.953 2.193 -4.401; H -2.278 1.186 -3.826; H 0.277 0.242 -4.965; H -1.136 -0.703 -4.513; H 0.213 -1.447 -2.690; H 1.308 -0.056 -2.868; H -1.566 1.989 -1.686; H 0.101 2.232 -2.260"}}, {"species": "CuCl", "name": "copper monochloride", "formula": "ClCu", "spin": "singlet", "spins_tried": ["singlet", "triplet"], "starts_relaxed": {"by the learned potential": 14, "by DFT, until clearly higher": 2}, "in_PBE0-D3(BJ)": {"bonds_to_the_centre": [{"ligand": "Cl", "count": 1, "distances_Å": {"Cu–Cl": 2.05}, "bond_order": 0.71, "relaxed_force_constant_N_per_m": 229, "ligand's_intrinsic_charge_e": -0.6}], "centre's_charge_e": {"intrinsic": 0.6, "Bader": 0.56}, "dipole_moment_D": 4.89, "highest_filled_level_eV": -7.52, "orbital_gap_eV": 4.52, "zero_point_energy_kJ_per_mol": 2.5, "entropy_at_298_K_J_per_mol_K": 237, "strongest_harmonic_infrared_bands_[cm⁻¹,km/mol]": [[414, 19]], "atoms_Å": "Cu 0.000 0.000 0.000; Cl -1.298 -1.571 -0.228"}}, {"species": "THF", "name": "tetrahydrofuran", "formula": "C4H8O", "smiles": "C1CCOC1", "spin": "singlet"}], "notes_on_the_results": {"doubts": ["ωB97M-V's reaction energy is 29 kJ/mol below CCSD(T)'s 167 (both electronic), so the main value is unsure."]}, "run_times": ["search over shapes, conformers and spins, with the learned potential OrbMol-v2, 3 runs (2 to 15 atoms): 16 to 62 s each on 4 vCPUs (AMD EPYC).", "PBE0-D3(BJ) relaxations and vibrations, in the DFT code (15 atoms): 172 s on 8 vCPUs (AMD EPYC).", "single points in four functionals, with PBE0's charges and bond orders, in the DFT code (15 atoms): 109 s on 8 vCPUs (AMD EPYC).", "PBE0-D3(BJ) relaxations and vibrations, in the DFT code, 2 runs (2 to 13 atoms): 22 to 40 s each on 4 vCPUs (AMD EPYC).", "single points in four functionals, with PBE0's charges and bond orders, in the DFT code, 2 runs (2 to 13 atoms): 46 to 79 s each on 4 vCPUs (AMD EPYC).", "CCSD(T) in a triple-zeta basis, and MP2 in a quadruple-zeta one, in the DFT code, 2 runs (13 to 15 atoms): 18 to 302 s each on 16 vCPUs (AMD EPYC).", "CCSD(T) in a triple-zeta basis, and MP2 in a quadruple-zeta one, in the DFT code (2 atoms): 8 s on 4 vCPUs (AMD EPYC).", "PBE0-D3(BJ) single points of the two unrelaxed fragments, in the DFT code (2 atoms): 15 s on 4 vCPUs (AMD EPYC)."]}